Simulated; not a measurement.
{"material": "amorphous Ge₁₆Te₈₄", "family": "infrared chalcogenide glasses", "design": {"base": "Te", "second": "Ge", "second_percent": 16, "third": null, "third_percent": 0, "fourth": null, "fourth_percent": 0}, "nominal_atomic_percent": {"Ge": 16.0, "Te": 84.0}, "method": "One cell of this glass, which learned potentials quenched from the melt and DFT then relaxed. One cell's values scatter about the glass's. The melts were cooled under a load, which was chosen to bring six trial glasses near their measured densities. So fast a quench leaves more disorder than a real glass has, and the composition may really crystallise or unmix. VASP then calculated the cells in r²SCAN+rVV10 at one k-point, without spin. A cell counts as relaxed if no force is over 0.15 eV/Å. A learned potential proposes how the ions follow a strain or a field, and directions in which it slides are pinned. That can leave one cell's modulus a fifth too high. The moduli are Voigt's averages, an upper bound. Neighbours are counted within 0.4 Å of the sum of their covalent radii but not across four-membered rings, and their means are over the atoms. The mean bond length averages each kind of bond's median. The formation energy is from the elements' crystals and molecules, whose runs had their own cutoff and k-meshes, with no correction. The electrons' responses are plain r²SCAN's. The spectrum is of independent electrons on a finer mesh, with the empty bands raised by HSE06's shift. Tauc's line is fitted where α is 100,000 to 400,000 per cm. The index is at 1550 nm, from that spectrum alone. The index leaves out the defects' absorption, below the Tauc gap or under 0.25 eV in r²SCAN. A nearly gapless cell's index can be a fifth from the others'.", "check_against_measurements": {"summary": "Against measurements on chalcogenide films and glasses, this method's mean error, and its root-mean-square error in a change, were: density 3% low and 4% (32 cases, and 1 with no value); Young's modulus 14% low and 20% (32 cases); index 7% high and 11% (18 cases); dielectric constant κ 4% high and 24% (8 cases, and 2 with no value); Tauc gap 22% low and 29% (27 cases). Over amorphous materials of all sorts, they were 1% high and 2% for 50 bond lengths, and 1% high and 13% for 53 coordination numbers. Between like materials the Tauc gap did no better than predicting no change. There were too few cases to judge dielectric constant κ. No formation energy or thermal conductivity was compared.", "properties": {"density": {"bar": "met", "least_change_taken_as_resolved": "10%"}, "Young's modulus": {"bar": "missed, with an error in a change of 20%, against a bar of 13% and 44% for predicting no change", "least_change_taken_as_resolved": "22%"}, "refractive index": {"bar": "missed, with an error in a change of 11%, against a bar of 3.5% and 22% for predicting no change", "least_change_taken_as_resolved": "13%"}, "mean bond length": {"bar": "missed, with an error in a change of 2.7% among films, against a bar of 2% and 22% for predicting no change", "least_change_taken_as_resolved": "4%"}, "mean coordination number": {"bar": "missed, with an error in a change of 13% (15% among films), against a bar of 10% and 69% for predicting no change", "least_change_taken_as_resolved": "17%"}}, "failed": {"Tauc gap, between like materials": "an error in a change of 29%, against a bar of 9% and 24% for predicting no change"}}, "atoms_in_the_cell": {"Ge": 16, "Te": 84}, "density_g_per_cm3": 5.597, "youngs_modulus_gpa": 21.707, "mean_coordination": 2.46, "mean_bond_length_angstrom": 2.762, "formation_energy_ev_per_atom": 0.089, "refractive_index": 4.674, "bulk_modulus_gpa": 17.737, "shear_modulus_gpa": 8.375, "hse06_gap_between_levels_at_gamma_ev": 0.285, "failures": ["It gave no response to a field. Its gap in r²SCAN is under 0.25 eV, which is too narrow for a finite field."], "structure_from_the_learned_potential": {"cubic_cell_side_angstrom": 15.156, "positions_angstrom": {"Ge": [[9.623, 10.164, 7.198], [5.32, 11.759, 7.9], [2.625, 8.786, 8.345], [11.603, 6.972, 8.59], [14.385, 8.892, 7.018], [7.79, 11.22, 10.764], [1.465, 10.138, 4.611], [13.229, 14.224, 3.964], [13.563, 11.154, 1.529], [7.234, 10.057, 12.907], [10.539, 10.943, 14.613], [5.719, 2.533, 5.153], [10.615, 14.383, 1.242], [7.412, 1.551, 1.254], [13.695, 5.641, 5.399], [4.795, 1.414, 13.339]], "Te": [[12.342, 13.176, 8.044], [10.009, 12.454, 11.239], [8.467, 7.798, 12.977], [8.314, 9.485, 4.957], [0.594, 2.114, 4.124], [3.776, 11.856, 1.277], [13.15, 8.073, 4.659], [3.539, 14.282, 5.42], [13.712, 3.031, 11.983], [11.985, 9.6, 8.351], [2.205, 1.433, 13.185], [14.95, 10.17, 13.723], [1.844, 7.905, 5.987], [5.957, 6.008, 9.898], [5.375, 3.046, 11.391], [1.964, 5.759, 0.82], [11.265, 2.07, 9.227], [8.862, 3.235, 2.614], [8.039, 4.07, 12.802], [9.872, 0.605, 5.742], [14.049, 6.474, 11.618], [7.196, 4.569, 4.418], [9.52, 7.038, 4.066], [4.082, 3.496, 6.928], [4.224, 1.357, 3.321], [1.644, 8.096, 11.766], [12.644, 0.474, 11.512], [0.327, 9.03, 2.475], [1.681, 1.028, 6.646], [12.244, 0.875, 2.389], [0.556, 13.815, 3.34], [0.028, 15.095, 10.033], [9.162, 0.633, 14.716], [10.09, 3.205, 6.83], [2.748, 2.746, 10.304], [2.965, 0.074, 9.295], [8.294, 9.148, 9.225], [3.928, 12.568, 13.527], [4.524, 7.872, 3.646], [8.917, 0.623, 9.983], [4.785, 9.242, 13.015], [13.159, 7.875, 13.984], [11.246, 6.28, 11.061], [11.647, 3.955, 0.132], [14.817, 2.375, 8.696], [3.889, 11.006, 4.239], [8.005, 11.476, 14.986], [11.581, 9.309, 1.2], [2.132, 0.63, 0.714], [6.777, 1.793, 8.739], [9.546, 6.361, 7.236], [10.934, 9.981, 12.199], [9.578, 12.783, 7.213], [12.06, 13.076, 14.66], [6.453, 9.195, 2.003], [4.303, 5.431, 2.312], [8.599, 4.879, 10.202], [2.603, 6.473, 9.662], [13.863, 5.765, 8.007], [2.839, 12.506, 7.56], [12.9, 0.141, 6.352], [11.89, 4.128, 4.312], [6.081, 13.023, 10.043], [9.499, 12.734, 2.9], [0.926, 4.816, 4.672], [6.337, 14.782, 2.666], [5.906, 6.592, 13.256], [0.286, 13.737, 0.468], [0.919, 12.957, 12.58], [12.597, 5.68, 1.999], [12.071, 11.845, 3.954], [2.541, 9.424, 0.651], [8.248, 7.215, 1.549], [0.798, 10.096, 9.644], [7.021, 0.483, 6.192], [2.761, 5.628, 13.332], [6.857, 12.115, 5.816], [14.12, 2.878, 14.652], [5.209, 9.231, 8.46], [13.657, 11.728, 11.743], [5.607, 3.007, 0.09], [6.073, 14.29, 13.641], [5.555, 5.89, 7.105], [14.79, 11.441, 5.963]]}}, "structure_relaxed_by_dft": {"cubic_cell_side_angstrom": 15.219, "positions_angstrom": {"Ge": [[9.701, 10.349, 7.24], [5.403, 11.891, 7.872], [2.764, 8.863, 8.313], [11.606, 6.959, 8.537], [14.424, 8.82, 6.926], [7.887, 11.292, 10.846], [1.496, 10.087, 4.663], [13.28, 14.29, 4.068], [13.699, 11.33, 1.481], [7.267, 10.08, 12.951], [10.676, 11.016, 14.652], [5.612, 2.553, 5.169], [10.692, 14.418, 1.254], [7.523, 1.602, 1.206], [13.667, 5.651, 5.269], [4.819, 1.31, 13.313]], "Te": [[12.369, 13.262, 8.06], [10.129, 12.485, 11.389], [8.639, 7.873, 13.058], [8.333, 9.62, 5.049], [0.506, 2.061, 4.108], [3.738, 11.833, 1.32], [13.081, 8.115, 4.575], [3.578, 14.4, 5.386], [13.997, 2.783, 12.294], [12.064, 9.62, 8.27], [2.209, 1.522, 13.212], [15.084, 10.383, 13.773], [1.905, 7.838, 6.027], [6.167, 6.175, 10.199], [5.358, 3.063, 11.383], [1.906, 5.832, 0.71], [11.224, 2.066, 9.442], [8.853, 3.415, 2.561], [8.012, 3.976, 12.927], [9.905, 0.745, 5.709], [14.242, 6.697, 11.602], [6.952, 4.608, 4.274], [9.681, 7.24, 4.115], [4.062, 3.421, 7.117], [4.219, 1.35, 3.203], [1.653, 8.068, 11.81], [12.612, 0.502, 11.47], [0.337, 9.07, 2.486], [1.691, 1.064, 6.614], [12.173, 0.884, 2.565], [0.596, 13.961, 3.559], [0.078, 15.06, 9.993], [9.236, 0.556, 14.755], [9.989, 3.343, 6.84], [2.697, 2.746, 10.315], [2.927, 0.027, 9.312], [8.458, 9.261, 9.3], [3.926, 12.531, 13.628], [4.613, 7.916, 3.612], [8.905, 0.53, 10.041], [4.855, 9.125, 13.195], [13.238, 7.979, 14.012], [11.343, 6.248, 11.023], [11.308, 3.715, 0.16], [14.808, 2.326, 8.79], [3.93, 10.992, 4.296], [8.114, 11.508, 15.009], [11.774, 9.404, 1.176], [1.938, 0.932, 0.699], [6.843, 1.873, 8.79], [9.427, 6.331, 7.355], [11.112, 9.951, 12.291], [9.599, 12.974, 7.335], [12.207, 13.177, 14.739], [6.474, 9.314, 1.961], [4.264, 5.484, 2.234], [8.738, 4.758, 10.305], [3.013, 6.611, 9.717], [13.849, 5.737, 7.882], [2.904, 12.601, 7.549], [12.945, 0.21, 6.436], [11.727, 4.183, 4.328], [6.187, 13.095, 10.065], [9.628, 12.709, 2.89], [0.76, 4.838, 4.357], [6.415, 14.946, 2.68], [6.13, 6.525, 13.392], [0.503, 13.751, 0.655], [0.894, 13.109, 12.768], [12.311, 5.62, 1.838], [12.167, 11.864, 4.031], [2.581, 9.378, 0.704], [8.324, 7.318, 1.648], [0.901, 10.091, 9.608], [7.066, 0.554, 6.186], [2.718, 5.64, 13.305], [6.92, 12.273, 5.77], [13.644, 2.237, 14.984], [5.322, 9.342, 8.391], [13.712, 11.828, 11.782], [5.655, 2.942, 15.217], [6.112, 14.228, 13.629], [5.39, 5.925, 7.428], [14.835, 11.401, 5.965]]}}, "run_times": ["melt and quench on a learned NEP in LAMMPS, and an anneal on PET-MAD-S 1.6, 6 runs (100 atoms): 954 to 1,397 s each on 4 vCPUs (AMD EPYC).", "r²SCAN+rVV10 relaxation in VASP, 6 runs (100 atoms): 1,160 to 2,448 s each on 16 vCPUs (AMD EPYC, Intel Xeon).", "a step, with no result, 4 runs: 93 to 206 s each on 16 vCPUs (AMD EPYC, Intel Xeon).", "r²SCAN+rVV10 elastic constants in VASP, 6 runs (100 atoms): 974 to 2,295 s each on 16 vCPUs (AMD EPYC, Intel Xeon).", "HSE06 levels in VASP, 4 runs (100 atoms): 259 to 771 s each on 16 vCPUs (AMD EPYC).", "r²SCAN optical spectrum in VASP, 4 runs (100 atoms): 597 to 885 s each on 16 vCPUs (AMD EPYC, Intel Xeon)."]}